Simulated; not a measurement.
{"series": "Monolayers with Cl on the site of an anion beside Cl on the site of an anion in the same plane of atoms", "what_changes": "the host", "about": "These values are gathered from the members' own records, and the series may have further members that aren't given here. A pair of members is compared in the methods that have both. The methods disagree on it if two put it in opposite orders, each by more than any stated margin, and it's otherwise too close to tell if one is within that margin. Signs are counted likewise. A percentage is null where the mean size is within the margin. Agreement between methods doesn't show that they're right.", "quantities": [{"quantity": "the neutral defect's formation energy, with every element from its own phase, in eV", "methods_and_checks": ["Plane-wave DFT, of single defects or pairs in free-standing monolayers, in cells of 72 to 252 sites at Γ, with no spin–orbit coupling. Each charge's lowest shape and spin was searched for, and charged cells are corrected to a lone defect. HSE06, r²SCAN+rVV10 and rev-vdW-DF2 are relaxed on their own lattices. The screened hybrid, whose exact exchange follows the sheet's screening, is a single point on HSE06's structure. X_Y is X on a site of Y, v a vacancy, ad an adatom and i an interstitial. The levels missed their lab check, by about 15% of the gap against 12 that were measured on substrates, and ordered those no better than chance. HSE06's type of doping was right in 24 of 26 cases. No formation energy was checked against a measurement."], "members": [{"member": "Cl_S–Cl_S in MoS₂", "HSE06": 2.27, "r²SCAN+rVV10": 1.66, "rev-vdW-DF2": 1.99}, {"member": "Cl_S–Cl_S in WS₂", "note": "At the charge 0, r²SCAN+rVV10 has another shape or spin than HSE06, and rev-vdW-DF2 starts from that.", "HSE06": 3.35, "r²SCAN+rVV10": 2.66, "rev-vdW-DF2": 2.64}, {"member": "Cl_Se–Cl_Se in WSe₂", "note": "At the charge 0, r²SCAN+rVV10 has another shape or spin than HSE06, and rev-vdW-DF2 starts from that.", "HSE06": 2.64, "r²SCAN+rVV10": 1.8, "rev-vdW-DF2": 1.66}, {"member": "Cl_Se–Cl_Se in MoSe₂", "HSE06": 1.69, "r²SCAN+rVV10": 1.0, "rev-vdW-DF2": 1.25}, {"member": "Cl_Se–Cl_Se in InSe", "HSE06": 0.39, "r²SCAN+rVV10": -0.16, "rev-vdW-DF2": -0.42}, {"member": "Cl_S–Cl_S in HfS₂", "note": "A carrier spreads over the cell, so this value depends on the cell's size. In r²SCAN+rVV10 it moves by +0.16 eV from Γ to the zone's boundary.", "HSE06": 0.45, "r²SCAN+rVV10": -0.37, "rev-vdW-DF2": -0.61}, {"member": "Cl_Se–Cl_Se in PtSe₂", "HSE06": 1.01, "r²SCAN+rVV10": 0.47, "rev-vdW-DF2": 0.39}, {"member": "Cl_S–Cl_S in SnS₂", "HSE06": -0.46, "r²SCAN+rVV10": -0.85, "rev-vdW-DF2": -1.26}], "agreement": {"margin": 0.1, "all methods": {"on_each_member's_sign": {"agree": 6, "disagree": 2}, "on_each_pair's_order": {"agree": 26, "disagree": 1, "too_close_to_tell": 1}}, "r²SCAN+rVV10 against HSE06": {"on_each_member's_sign": {"agree": 6, "disagree": 2}, "on_each_pair's_order": {"agree": 27, "disagree": 0, "too_close_to_tell": 1}, "mean_difference": -0.641, "mean_absolute_difference_as_percent_of_the_mean_size": 41.8, "mean_absolute_difference_in_changes_between_members_as_percent_of_their_mean_size": 11.5}, "rev-vdW-DF2 against HSE06": {"on_each_member's_sign": {"agree": 6, "disagree": 2}, "on_each_pair's_order": {"agree": 26, "disagree": 1, "too_close_to_tell": 1}, "mean_difference": -0.713, "mean_absolute_difference_as_percent_of_the_mean_size": 46.5, "mean_absolute_difference_in_changes_between_members_as_percent_of_their_mean_size": 20.0}}}, {"quantity": "the (+1/0) level, in eV above the middle of each method's own gap", "methods_and_checks": ["Plane-wave DFT, of single defects or pairs in free-standing monolayers, in cells of 72 to 252 sites at Γ, with no spin–orbit coupling. Each charge's lowest shape and spin was searched for, and charged cells are corrected to a lone defect. HSE06, r²SCAN+rVV10 and rev-vdW-DF2 are relaxed on their own lattices. The screened hybrid, whose exact exchange follows the sheet's screening, is a single point on HSE06's structure. X_Y is X on a site of Y, v a vacancy, ad an adatom and i an interstitial. The levels missed their lab check, by about 15% of the gap against 12 that were measured on substrates, and ordered those no better than chance. HSE06's type of doping was right in 24 of 26 cases. No formation energy was checked against a measurement."], "members": [{"member": "Cl_S–Cl_S in MoS₂", "note": "HSE06's gap is 2.22 eV.", "HSE06": 0.11, "screened hybrid": 0.15, "r²SCAN+rVV10": 0.12, "rev-vdW-DF2": 0.2}, {"member": "Cl_S–Cl_S in WS₂", "note": "HSE06's gap is 2.36 eV. At the charge 0, r²SCAN+rVV10 has another shape or spin than HSE06, and rev-vdW-DF2 starts from that.", "HSE06": 0.21, "screened hybrid": 0.2, "r²SCAN+rVV10": 0.15, "rev-vdW-DF2": 0.0}, {"member": "Cl_Se–Cl_Se in WSe₂", "note": "HSE06's gap is 2.08 eV. At the charge 0, r²SCAN+rVV10 has another shape or spin than HSE06, and rev-vdW-DF2 starts from that.", "HSE06": 0.11, "screened hybrid": 0.12, "r²SCAN+rVV10": 0.06, "rev-vdW-DF2": -0.13}, {"member": "Cl_Se–Cl_Se in MoSe₂", "note": "HSE06's gap is 1.98 eV.", "HSE06": 0.0, "screened hybrid": 0.04, "r²SCAN+rVV10": 0.05, "rev-vdW-DF2": 0.16}, {"member": "Cl_Se–Cl_Se in InSe", "note": "HSE06's gap is 2.27 eV. In HSE06 the charge +1 is never the lowest (negative U).", "HSE06": -0.33, "screened hybrid": -0.34, "r²SCAN+rVV10": -0.39, "rev-vdW-DF2": -0.28}, {"member": "Cl_S–Cl_S in HfS₂", "note": "HSE06's gap is 2.18 eV. A carrier spreads over the cell, so this is a shallow, band-like level whose depth is mostly set by the cell's size, above all in the screened hybrid. In r²SCAN+rVV10 it moves by +0.04 eV from Γ to the zone's boundary.", "HSE06": 0.81, "screened hybrid": 0.83, "r²SCAN+rVV10": 0.57, "rev-vdW-DF2": 0.38}, {"member": "Cl_Se–Cl_Se in PtSe₂", "note": "HSE06's gap is 1.98 eV.", "HSE06": -0.14, "screened hybrid": -0.04, "r²SCAN+rVV10": -0.06, "rev-vdW-DF2": -0.17}, {"member": "Cl_S–Cl_S in SnS₂", "note": "HSE06's gap is 2.52 eV.", "HSE06": 0.31, "screened hybrid": 0.36, "r²SCAN+rVV10": 0.32, "rev-vdW-DF2": 0.13}], "agreement": {"margin": 0.1, "all methods": {"on_each_member's_sign": {"agree": 4, "disagree": 1, "too_close_to_tell": 3}, "on_each_pair's_order": {"agree": 17, "disagree": 2, "too_close_to_tell": 9}}, "screened hybrid against HSE06": {"on_each_member's_sign": {"agree": 6, "disagree": 0, "too_close_to_tell": 2}, "on_each_pair's_order": {"agree": 22, "disagree": 0, "too_close_to_tell": 6}, "mean_difference": 0.03, "mean_absolute_difference_as_percent_of_the_mean_size": 13.9, "mean_absolute_difference_in_changes_between_members_as_percent_of_their_mean_size": 10.9}, "r²SCAN+rVV10 against HSE06": {"on_each_member's_sign": {"agree": 5, "disagree": 0, "too_close_to_tell": 3}, "on_each_pair's_order": {"agree": 21, "disagree": 0, "too_close_to_tell": 7}, "mean_difference": -0.0325, "mean_absolute_difference_as_percent_of_the_mean_size": 27.7, "mean_absolute_difference_in_changes_between_members_as_percent_of_their_mean_size": 28.2}, "rev-vdW-DF2 against HSE06": {"on_each_member's_sign": {"agree": 5, "disagree": 1, "too_close_to_tell": 2}, "on_each_pair's_order": {"agree": 18, "disagree": 2, "too_close_to_tell": 8}, "mean_difference": -0.0988, "mean_absolute_difference_as_percent_of_the_mean_size": 68.8, "mean_absolute_difference_in_changes_between_members_as_percent_of_their_mean_size": 61.8}}}, {"quantity": "the (0/-1) level, in eV above the middle of each method's own gap", "methods_and_checks": ["Plane-wave DFT, of single defects or pairs in free-standing monolayers, in cells of 72 to 252 sites at Γ, with no spin–orbit coupling. Each charge's lowest shape and spin was searched for, and charged cells are corrected to a lone defect. HSE06, r²SCAN+rVV10 and rev-vdW-DF2 are relaxed on their own lattices. The screened hybrid, whose exact exchange follows the sheet's screening, is a single point on HSE06's structure. X_Y is X on a site of Y, v a vacancy, ad an adatom and i an interstitial. The levels missed their lab check, by about 15% of the gap against 12 that were measured on substrates, and ordered those no better than chance. HSE06's type of doping was right in 24 of 26 cases. No formation energy was checked against a measurement."], "members": [{"member": "Cl_S–Cl_S in MoS₂", "note": "HSE06's gap is 2.22 eV.", "HSE06": 1.24, "screened hybrid": 1.25, "r²SCAN+rVV10": 1.2, "rev-vdW-DF2": 1.14}, {"member": "Cl_S–Cl_S in WS₂", "note": "HSE06's gap is 2.36 eV. At the charge 0, r²SCAN+rVV10 has another shape or spin than HSE06, and rev-vdW-DF2 starts from that. At the charge -1, r²SCAN+rVV10 has another shape or spin than HSE06, and rev-vdW-DF2 starts from that.", "HSE06": 1.1, "screened hybrid": 1.05, "r²SCAN+rVV10": 1.03, "rev-vdW-DF2": 0.97}, {"member": "Cl_Se–Cl_Se in WSe₂", "note": "HSE06's gap is 2.08 eV. At the charge 0, r²SCAN+rVV10 has another shape or spin than HSE06, and rev-vdW-DF2 starts from that.", "HSE06": 0.82, "screened hybrid": 0.77, "r²SCAN+rVV10": 0.78, "rev-vdW-DF2": 0.77}, {"member": "Cl_Se–Cl_Se in MoSe₂", "note": "HSE06's gap is 1.98 eV.", "HSE06": 0.99, "screened hybrid": 1.04, "r²SCAN+rVV10": 1.01, "rev-vdW-DF2": 1.0}, {"member": "Cl_Se–Cl_Se in InSe", "note": "HSE06's gap is 2.27 eV. At the charge -1 the carrier is lower when spread over the cell in HSE06, where a higher state that holds it is counted.", "HSE06": 1.48, "screened hybrid": 1.49, "r²SCAN+rVV10": 1.34}, {"member": "Cl_S–Cl_S in HfS₂", "note": "No such level was found in or near the gap."}, {"member": "Cl_Se–Cl_Se in PtSe₂", "note": "HSE06's gap is 1.98 eV.", "HSE06": 0.93, "screened hybrid": 0.91, "r²SCAN+rVV10": 0.9, "rev-vdW-DF2": 0.92}, {"member": "Cl_S–Cl_S in SnS₂", "note": "No such level was found in or near the gap."}], "agreement": {"margin": 0.1, "all methods": {"on_each_member's_sign": {"agree": 6, "disagree": 0}, "on_each_pair's_order": {"agree": 12, "disagree": 0, "too_close_to_tell": 3}}, "screened hybrid against HSE06": {"on_each_member's_sign": {"agree": 6, "disagree": 0}, "on_each_pair's_order": {"agree": 13, "disagree": 0, "too_close_to_tell": 2}, "mean_difference": -0.00833, "mean_absolute_difference_as_percent_of_the_mean_size": 2.9, "mean_absolute_difference_in_changes_between_members_as_percent_of_their_mean_size": 16.4}, "r²SCAN+rVV10 against HSE06": {"on_each_member's_sign": {"agree": 6, "disagree": 0}, "on_each_pair's_order": {"agree": 13, "disagree": 0, "too_close_to_tell": 2}, "mean_difference": -0.05, "mean_absolute_difference_as_percent_of_the_mean_size": 5.2, "mean_absolute_difference_in_changes_between_members_as_percent_of_their_mean_size": 21.2}, "rev-vdW-DF2 against HSE06": {"on_each_member's_sign": {"agree": 5, "disagree": 0}, "on_each_pair's_order": {"agree": 7, "disagree": 0, "too_close_to_tell": 3}, "mean_difference": -0.056, "mean_absolute_difference_as_percent_of_the_mean_size": 5.9, "mean_absolute_difference_in_changes_between_members_as_percent_of_their_mean_size": 36.6}}}]}